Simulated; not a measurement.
{"formula": "UTeO5", "space_group": "Pbcm", "property": "one free layer's structure and bands, and the energy to peel it off the crystal", "method": {"name": "r²SCAN+rVV10, with HSE06 for the gap that is marked so", "program": "dft", "known_error": "In our tests its exfoliation energies lay within the wide scatter of measurements for three crystals and 35% under the one measurement for a fourth, the gaps of 11 monolayers were on average a fifth narrower than tunnelling spectra give on a substrate (which itself narrows them), and the ionisation energies of three dichalcogenides were within 0.15 eV of the usual values on a substrate, so that with the narrow gaps their affinities came out 0.4 to 0.6 eV too large, while wide-gap BN's ionisation energy was 1.5 eV too small. Those tests were all without HSE06."}, "notes": ["Energies are for each Å² that the layer has in the crystal.", "The layer's other figures leave out spin–orbit coupling.", "The shortest contact between the crystal's layers is O–O.", "The layer was relaxed with about 14 Å of vacuum between its images, keeping its symmetry, and wasn't tested for distortions or unstable vibrations. Its cell is converged to about 0.3% by its stress, with any steps made between relaxations in fixed cells.", "The space group and the ground state are the bulk crystal's, as are the sizes of the errors in the later notes, though their warnings about the method hold for the layer too.", "The remaining notes are on the crystal's structure and ground state.", "Where empty 5f levels set the gap, that in r²SCAN+rVV10 can be far narrower than a hybrid functional's, and we haven't tested it against measurement.", "With spin–orbit coupling a gap in r²SCAN+rVV10 is usually too narrow, so it needn't be nearer the real one than the gap without."], "caution": "Some of these results are doubtful; see the notes after them.", "values": {"exfoliation_energy_meV_per_Å2": 44.7, "exfoliation_energy_meV_per_atom": 126, "exfoliation_energy_without_relaxing_the_layer_meV_per_Å2": 56.9, "layer_band_gap_eV": 2.56, "layer_gap_is_direct": true, "layer_valence_top_at": "Γ", "layer_conduction_bottom_at": "Γ", "layer_band_gap_hse06_eV": 4.32, "layer_band_gap_with_spin_orbit_eV": 2.14, "layer_ionisation_energy_eV": 6.96, "layer_electron_affinity_eV": 4.41, "layer_magnetic_order": "none", "layer_thickness_between_outermost_nuclei_Å": 3.73, "layer_strain_when_freed_percent": {"least": 1.8, "greatest": 2.9}, "layer_spacing_in_the_crystal_Å": 5.26, "shortest_contact_between_layers_Å": 2.75}, "structure": {"free_layer": {"layer_group_in_its_standard_setting": "pbma", "cell": {"a": 7.944, "b": 10.409, "gamma": 90.0}, "columns": ["element", "x", "y", "height_Å"], "atoms": [["U", 0.25, 0.484, -0.144], ["U", 0.75, 0.016, -0.144], ["U", 0.25, 0.984, 0.144], ["U", 0.75, 0.516, 0.144], ["Te", 0.0, 0.25, -1.866], ["Te", 0.5, 0.25, -1.866], ["Te", 0.0, 0.75, 1.866], ["Te", 0.5, 0.75, 1.866], ["O", 0.25, 0.5694, -1.668], ["O", 0.75, 0.9306, -1.668], ["O", 0.25, 0.2873, -1.505], ["O", 0.75, 0.2127, -1.505], ["O", 0.25, 0.9002, -1.389], ["O", 0.75, 0.5998, -1.389], ["O", 0.0235, 0.1101, -0.698], ["O", 0.4765, 0.1101, -0.698], ["O", 0.5235, 0.3899, -0.698], ["O", 0.9765, 0.3899, -0.698], ["O", 0.0235, 0.6101, 0.698], ["O", 0.4765, 0.6101, 0.698], ["O", 0.5235, 0.8899, 0.698], ["O", 0.9765, 0.8899, 0.698], ["O", 0.25, 0.4002, 1.389], ["O", 0.75, 0.0998, 1.389], ["O", 0.25, 0.7873, 1.505], ["O", 0.75, 0.7127, 1.505], ["O", 0.25, 0.0694, 1.668], ["O", 0.75, 0.4306, 1.668]], "relaxed_in": "r²SCAN+rVV10"}, "bulk_crystal": {"cell": {"a": 5.258, "b": 10.119, "c": 7.801}, "sites": [["U", "4d", 0.03, 0.0132, 0.25], ["Te", "4c", 0.3775, 0.25, 0], ["O", "4d", 0.2485, 0.6142, 0.25], ["O", "4d", 0.2663, 0.216, 0.25], ["O", "4d", 0.3136, 0.9124, 0.25], ["O", "8e", 0.1532, 0.1026, 0.5212]], "relaxed_in": "r²SCAN+rVV10", "starting_structure": "a measured one from the Crystallography Open Database"}}, "ground_state": {"method": "r²SCAN+rVV10", "program": "dft", "energy_above_hull_meV_per_atom": 0, "magnetic_order": "none"}, "notes_on_the_results": {"notes": ["Where the edges lie is less sure than the gap, since other valleys may come close.", "In HSE06, by the DFT code, at the same positions and without spin–orbit coupling, the layer's gap is 4.32 eV, direct or nearly so. Spin–orbit coupling, which is left out, may narrow this gap, as it does those of UO₃'s forms by 0.4 to 1.0 eV (Wei et al., 2025). Without it, HSE06's gaps for four of those are 0.3 to 1.3 eV wider than the measured ones. A uranyl group also absorbs light from about 2.5 eV (Skrodzki et al., 2018, Sci. Rep. 8, 11629), by an excitation within the group, which a band gap leaves out. The crystal's gap in HSE06 is 3.84 eV.", "In the DFT code's r²SCAN+rVV10, the layer's gap is 2.14 eV with spin–orbit coupling and 2.56 eV without."]}, "run_times": {"this_property": ["r²SCAN+rVV10 single point, 6 runs (28 atoms, 54 k-points): 8 to 13 s each on 16 vCPUs (AMD EPYC), summing to 61 s.", "r²SCAN+rVV10 single point, 3 runs (28 atoms, cell with vacuum): from 32 s (9 k-points) to 35 s (6 k-points) on 4 vCPUs (AMD EPYC), summing to 1.7 min.", "r²SCAN+rVV10 relaxation in a fixed cell, 7 runs (28 atoms, 9 k-points, cell with vacuum): from 18 s (6 steps) to 26 s (5 steps) on 16 vCPUs (AMD EPYC), summing to 2.5 min.", "r²SCAN+rVV10 single point with band energies, 4 runs (28 atoms, cell with vacuum): from 17 s (9 k-points, bands at 8 k-points) to 27 s (8 k-points, bands at 24 k-points) on 16 vCPUs (AMD EPYC), summing to 88 s.", "HSE06 single point with band energies (28 atoms, 4 k-points, bands at 1 k-point, cell with vacuum): 4.9 min on 32 vCPUs (AMD EPYC).", "HSE06 single point with band energies (28 atoms, 45 k-points, bands at 3 k-points): 5.3 min on 16 vCPUs (AMD EPYC).", "r²SCAN+rVV10+SOC single point with band energies, 3 runs (28 atoms, 6 k-points, cell with vacuum): from 51 s (with a search for the band edges over many further k-points) to 54 s (bands at 12 k-points) on 16 vCPUs (AMD EPYC), summing to 2.6 min.", "Together these used 6.2 vCPU-hours."]}}